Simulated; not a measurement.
{"material": "amorphous Ni₇₀W₂₁P₉", "family": "amorphous metals", "design": {"base": "Ni", "second": "P", "second_percent": 9, "third": "W", "third_percent": 21, "fourth": null, "fourth_percent": 0}, "nominal_atomic_percent": {"Ni": 70.0, "P": 9.0, "W": 21.0}, "method": "One cell of this glass, which learned potentials quenched from the melt and DFT then relaxed. One cell's values scatter about the glass's. So fast a quench leaves more disorder than a real glass has, and the composition may really crystallise or unmix. VASP then calculated the cells in r²SCAN at one k-point, without spin. A cell counts as relaxed if no force is over 0.15 eV/Å. For the moduli, our DFT code relaxed the atoms of this cell further, to a tolerance of 0.01 eV/Å, in r²SCAN at one k-point, at VASP's volume and with spin treated as in VASP. No atom moved by more than 0.03 Å. Our DFT code then relaxed the atoms again under each of six strains, at ±1%. A cell gives no moduli if an atom then moves by over 0.15 Å. One k-point is coarse for a metal, so a finer mesh could move the moduli either way. The moduli are Voigt's averages, an upper bound. Neighbours are counted within the mean of their solid-angle shells (but within 0.4 Å of the sum of their covalent radii for a pair of B or P with B, Si, P or Ge), and their means are over the atoms. The mean bond length averages each kind of bond's median. The formation energy is from the elements' crystals and molecules, whose runs had their own cutoff and k-meshes, with no correction.", "check_against_measurements": {"summary": "Against measurements on amorphous metals, this method's mean error, and its root-mean-square error in a change, were: density 3% high and 9% (31 cases); Young's modulus 9% low and 17% (58 cases, and 2 with no value). Over amorphous materials of all sorts, they were 1% high and 2% for 50 bond lengths, and 1% high and 13% for 53 coordination numbers. No formation energy or thermal conductivity was compared. Magnetisations were compared almost only for alloys rich in Fe, Co and Ni. The spins start parallel, so a dilute alloy can keep a moment here and really be no ferromagnet, as Co₄₅Y₅₅ did, with 0.12 T. Moduli for which DFT relaxed the atoms under strain, as here, weren't compared with measurements. In those that were, a learned potential proposed how the atoms shift, which relaxes them less fully, and so gives stiffer values. So this record's method is probably further below measured moduli, on average, than that comparison shows.", "properties": {"density": {"bar": "missed, with an error in a change of 9%, against a bar of 5.5% and 80% for predicting no change", "least_change_taken_as_resolved": "10%"}, "Young's modulus": {"bar": "unchecked", "least_change_taken_as_resolved": "22%"}}}, "atoms_in_the_cell": {"Ni": 71, "P": 10, "W": 21}, "density_g_per_cm3": 11.541, "youngs_modulus_gpa": 150.289, "mean_coordination": 12.0, "mean_bond_length_angstrom": 2.536, "formation_energy_ev_per_atom": -0.03, "bulk_modulus_gpa": 232.417, "shear_modulus_gpa": 53.974, "failures": [], "structure_from_the_learned_potential": {"cubic_cell_side_angstrom": 10.6, "positions_angstrom": {"Ni": [[6.158, 7.499, 4.167], [7.705, 6.098, 5.606], [4.222, 8.438, 1.235], [9.965, 9.319, 4.789], [10.593, 9.834, 0.854], [4.146, 2.073, 6.557], [9.849, 2.686, 4.935], [9.175, 7.1, 3.879], [6.397, 7.136, 0.898], [7.353, 3.626, 1.921], [4.405, 0.649, 1.643], [1.183, 7.509, 4.709], [0.812, 3.211, 9.863], [5.414, 4.723, 1.148], [8.657, 8.366, 1.412], [0.456, 5.85, 2.877], [2.537, 0.622, 5.195], [5.086, 2.933, 2.707], [9.95, 0.952, 9.824], [3.915, 6.186, 0.176], [7.691, 9.153, 3.401], [9.023, 3.171, 9.245], [9.875, 7.502, 6.329], [0.204, 0.716, 5.86], [6.602, 1.505, 6.399], [1.081, 3.702, 3.743], [7.278, 4.569, 10.218], [3.65, 10.071, 9.866], [5.924, 2.444, 0.353], [4.77, 5.873, 5.214], [8.432, 0.271, 0.907], [6.462, 9.487, 1.089], [5.165, 9.457, 3.176], [3.63, 4.466, 6.86], [4.002, 6.45, 8.1], [0.38, 8.517, 2.76], [1.566, 6.738, 7.243], [3.56, 7.436, 3.776], [9.206, 2.144, 2.547], [0.591, 1.553, 7.977], [2.204, 7.16, 1.847], [9.848, 9.87, 7.473], [2.002, 0.62, 1.061], [10.183, 3.599, 7.321], [2.744, 2.852, 8.342], [6.282, 9.088, 9.189], [8.119, 3.765, 6.133], [6.812, 3.212, 8.126], [0.892, 2.766, 1.616], [3.899, 9.26, 5.424], [6.189, 6.572, 9.215], [7.988, 7.668, 7.835], [3.574, 3.465, 4.585], [2.276, 5.44, 5.005], [8.236, 6.057, 1.829], [1.995, 7.337, 9.745], [8.899, 1.576, 7.188], [6.281, 9.9, 5.197], [2.828, 1.951, 2.947], [6.366, 5.077, 3.561], [6.021, 5.342, 7.213], [2.515, 4.983, 9.308], [10.577, 5.385, 9.24], [4.779, 1.783, 8.931], [7.53, 9.942, 7.187], [10.354, 7.675, 8.655], [7.289, 2.674, 4.134], [2.718, 0.46, 7.667], [8.505, 6.674, 10.059], [3.274, 8.718, 7.825], [1.526, 5.045, 0.811]], "P": [[1.992, 1.371, 9.664], [9.414, 10.209, 2.716], [1.42, 4.603, 7.556], [2.05, 9.006, 0.743], [4.468, 7.941, 9.615], [8.251, 2.36, 0.465], [5.017, 6.548, 2.425], [3.268, 7.247, 6.013], [5.542, 0.34, 10.412], [7.966, 8.306, 5.491]], "W": [[4.891, 4.29, 9.234], [3.162, 4.87, 2.623], [7.433, 0.978, 9.088], [10.59, 7.095, 0.632], [0.654, 0.957, 3.45], [8.775, 9.238, 9.679], [4.813, 1.086, 4.35], [5.723, 7.861, 6.782], [3.315, 3.042, 0.586], [8.381, 5.294, 8.023], [2.667, 9.739, 3.137], [1.636, 2.78, 5.926], [1.357, 9.256, 6.344], [6.764, 0.871, 2.607], [8.432, 0.625, 4.918], [5.068, 10.444, 7.362], [8.895, 4.564, 3.635], [5.724, 3.661, 5.583], [9.732, 4.375, 0.88], [1.074, 9.708, 9.144], [10.447, 5.313, 5.531]]}}, "structure_relaxed_by_dft": {"cubic_cell_side_angstrom": 10.625, "positions_angstrom": {"Ni": [[6.252, 7.513, 4.032], [7.742, 6.003, 5.617], [4.174, 8.315, 1.417], [10.09, 9.354, 4.777], [10.501, 9.851, 0.608], [4.289, 2.218, 6.622], [9.95, 2.639, 4.996], [9.222, 7.122, 3.899], [6.542, 7.073, 1.387], [7.399, 3.604, 1.912], [4.373, 0.715, 1.66], [1.072, 7.447, 4.564], [0.872, 3.079, 10.044], [5.45, 4.746, 1.145], [8.644, 8.365, 1.311], [0.289, 5.746, 2.746], [2.65, 0.697, 5.194], [5.137, 2.955, 2.685], [9.726, 0.701, 9.546], [3.787, 6.105, 0.304], [7.787, 9.218, 3.324], [9.081, 3.044, 9.214], [9.856, 7.516, 6.345], [0.347, 0.701, 5.982], [6.738, 1.55, 6.356], [1.132, 3.773, 3.929], [7.278, 4.418, 10.196], [3.442, 10.027, 10.147], [5.891, 2.394, 0.349], [4.825, 5.907, 5.133], [8.325, 0.184, 0.798], [6.354, 9.393, 0.929], [5.223, 9.528, 3.124], [3.795, 4.56, 6.951], [4.094, 6.584, 8.221], [0.329, 8.693, 2.658], [1.641, 7.001, 7.381], [3.478, 7.514, 3.846], [9.225, 2.084, 2.511], [0.648, 1.582, 8.141], [2.09, 7.144, 1.929], [9.899, 9.772, 7.388], [1.913, 0.79, 1.096], [10.357, 3.591, 7.376], [2.676, 3.006, 8.351], [6.083, 9.015, 8.981], [8.261, 3.648, 6.197], [6.706, 3.226, 8.094], [0.883, 2.948, 1.82], [3.938, 9.347, 5.363], [6.109, 6.515, 9.688], [7.792, 7.48, 7.842], [3.715, 3.575, 4.628], [2.315, 5.53, 5.211], [8.539, 6.032, 1.85], [2.132, 7.6, 9.821], [9.0, 1.488, 7.237], [6.365, 10.012, 5.087], [2.845, 2.036, 3.036], [6.463, 5.063, 3.53], [6.067, 5.564, 7.357], [2.421, 5.163, 9.263], [10.559, 5.264, 9.277], [4.553, 1.761, 9.032], [7.57, 9.868, 7.111], [10.288, 7.604, 8.696], [7.338, 2.608, 4.137], [2.743, 0.548, 7.593], [8.492, 6.569, 10.107], [3.48, 8.877, 7.895], [1.457, 5.084, 0.74]], "P": [[2.25, 1.316, 9.639], [9.461, 10.376, 2.616], [1.49, 4.816, 7.41], [1.872, 9.099, 0.896], [4.427, 7.946, 9.886], [8.182, 2.288, 0.391], [4.879, 6.438, 2.562], [3.387, 7.306, 6.113], [5.445, 0.303, 10.389], [8.013, 8.298, 5.392]], "W": [[4.832, 4.326, 9.3], [3.01, 4.87, 2.65], [7.27, 0.929, 9.0], [10.603, 7.137, 0.549], [0.68, 0.996, 3.545], [8.571, 9.122, 9.58], [4.884, 1.185, 4.384], [5.751, 7.935, 6.529], [3.33, 3.116, 0.651], [8.394, 5.172, 8.07], [2.74, 9.883, 3.101], [1.792, 2.796, 5.996], [1.522, 9.232, 6.172], [6.75, 0.848, 2.568], [8.554, 0.597, 4.926], [5.125, 10.595, 7.236], [8.939, 4.502, 3.704], [5.906, 3.814, 5.632], [9.725, 4.233, 0.792], [1.032, 9.691, 8.957], [10.451, 5.306, 5.585]]}}, "run_times": ["tight r²SCAN relaxation in our DFT code, 6 runs (98 to 102 atoms): 30 to 176 s each on 16 vCPUs (AMD EPYC, Intel Xeon).", "r²SCAN relaxations in our DFT code at a strain of each sign, 31 runs (98 to 102 atoms): 49 to 387 s each on 16 vCPUs (AMD EPYC, Intel Xeon)."]}